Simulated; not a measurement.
{"formula": "Cu2ZnSiSe3S", "space_group": "Cm", "property": "spontaneous polarisation and its reversal", "method": {"name": "r²SCAN, with a search for a non-polar structure from which the Berry phase could be followed, at 0 K", "program": "The DFT code, with our own scripts for that search", "known_error": "The error of these figures isn't known, since our tests against measurement counted no such run."}, "notes": ["Of three far references that were found, DFT was given only the one that a learned potential, PET-OMat, chose after relaxing each itself. No value here is the potential's.", "References were sought only in the crystal's primitive cell. An antipolar order that needs a larger cell wasn't tried, and could lie far lower, even below the crystal.", "The search can miss a real ferroelectric, as in our tests it did NaNO₂, which reverses by turning its groups.", "The remaining notes are on the crystal's structure and ground state.", "r²SCAN puts Cu's and Ag's filled d levels too high, so such a compound's gap is typically 0.6 to 1.1 eV too narrow, and can close."], "caution": "Some of these results are doubtful; see the notes after them.", "values": {"spontaneous_polarisation_μC_per_cm2": null, "switching_barrier_upper_bound_meV_per_atom": null, "polar_well_depth_upper_bound_meV_per_atom": null, "ideal_switching_field_upper_bound_MV_per_cm": null}, "structure": {"cell": {"a": 7.674, "b": 7.729, "c": 6.656, "beta": 124.82}, "sites": [["Cu", "4b", 0, 0.235, 0], ["Zn", "2a", 0.4854, 0, 0.4802], ["Si", "2a", 0.9984, 0, 0.4817], ["Se", "2a", 0.6321, 0, 0.2303], ["Se", "4b", 0.1197, 0.2372, 0.736], ["S", "2a", 0.1079, 0, 0.2447]], "relaxed_in": "r²SCAN", "starting_structure": "a calculated one from the Open Quantum Materials Database"}, "ground_state": {"method": "r²SCAN", "program": "dft", "energy_above_hull_meV_per_atom": 10, "magnetic_order": "none"}, "notes_on_the_results": {"notes": ["This run failed a check, so its figures are only in these notes, as calculated, and aren't given as values. The non-polar structure that was found is so distant that, without a firm path to it, it says little of the polar well.", "No polarisation or barrier is given. The reference is a non-polar structure halfway to the reversed crystal, but it has no gap, or one under 0.15 eV, in r²SCAN (whose gaps are usually too narrow). Each atom is taken straight to a nearby place of its kind in the reversed copy, so routes on which a group turns far, and most on which layers slide, aren't tried.", "Relaxed with its symmetry held, the reference has space group P-1, and came out 482 meV per atom above the crystal.", "With its own axes and origin, it has a = 4.627 Å, b = 5.984 Å, c = 6.338 Å, alpha = 65.6°, beta = 72.43° and gamma = 87.59°, with Cu at 2i (0.0052, 0.217, 0.3347), Zn at 1a (0, 0, 0), Si at 1h (0.5, 0.5, 0.5), Se at 1f (0.5, 0, 0.5), Se at 2i (0.3685, 0.2868, 0.9464) and S at 1g (0, 0.5, 0.5).", "The reference lies so high that it says little of how firmly the crystal is polar, and no depth is given for the polar well.", "The search found only far references, which take a large shear, or a shift of over 1.2 Å for some atom or 0.56 Å as a root mean square. A real crystal may well not switch by so long a route."]}, "run_times": {"this_property": ["The learned potential PET-OMat, screening of polarisation-switching paths (8 atoms, 3 paths): 11 s on 4 vCPUs (Intel Xeon).", "r²SCAN relaxation, 2 runs (8 atoms): 27 s (288 k-points, 9 steps) and 42 s (72 k-points, 28 steps) on 16 vCPUs (AMD EPYC).", "r²SCAN single point (8 atoms, 672 k-points): 28 s on 16 vCPUs (AMD EPYC).", "Together these used 27 vCPU-minutes."]}}